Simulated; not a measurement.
{"formula": "Co3SnC", "space_group": "Pm-3m", "property": "optical response and colour of a metal", "method": {"name": "r²SCAN", "program": "dft", "known_error": "In our tests on 21 metals, its reflectance near 633 nm missed the measured one by 4 percentage points in the median, but by 19 to 28 in copper, TiN and AuAl₂, and in an earlier test by 38 in VN."}, "notes": ["The spectrum is that of independent particles, without local fields or spin–orbit coupling. The free electrons' damping isn't calculated, but taken as 0.1 eV. The transitions between bands are smeared by 0.1 eV, and their lifetimes, which would smooth peaks and dips, are left out.", "A reflectance is a flat surface's at normal incidence, and the colour is that of its mirror reflection in daylight. They and ε are means over polarisations. The film is free-standing and has that mean ε, and the sunlight is AM1.5G. The sphere is far smaller than the wavelength, and a value for a range is a mean over photon energy. The dip is the lowest clear local minimum from 390 to 750 nm, and its place is only rough.", "These are the figures of the magnetic order that is given, and can change much with that order. The plasma energy and colour can be far off if the moments are false.", "The lowest plasmon is taken as the first energy at which ε₁ rises through zero with an ε₂ under 2, or under 5 if that zero is sharp. The strongest peak of energy loss can lie far higher. Over 8 eV ε₁ often grazes zero, so the plasmon can be many eV wide, and another zero could have counted. Its energy hasn't been tested against measurement.", "The remaining notes are on the crystal's structure and ground state.", "r²SCAN puts the magnetic metals Cr, Fe and Co too low in energy beside many of their compounds, so one that has been made can seem unstable, most of all where that element is among its competing phases. r²SCAN puts grey tin, the reference for Sn, about 0.1 eV per atom too far below white tin, the metal (against the real difference in Mehl et al., arXiv:2010.07168). So a metal's formation energy can be about 0.1 eV too high for each Sn atom, as our fit to measured intermetallics also finds, with a wide scatter. That changes its energy above the hull only where elemental Sn is a competing phase.", "r²SCAN can give a metal moments that are too large, or that the real one lacks, and can choose the wrong order."], "values": {"unscreened_plasma_energy_of_free_electrons_eV": 2.69, "lowest_plasmon_eV": 16.41, "interband_onset_eV": null, "reflectance_percent": {"450 nm": 38, "550 nm": 46, "633 nm": 38, "650 nm": 39}, "permittivity_at_633_nm": {"ε1": 6.9, "ε2": 11}, "dip_in_reflectance": {"wavelength_nm": 430, "reflectance_percent": 35}, "interband_ε2": {"0.5 eV": 43, "0.75 eV": 26, "1 eV": 21, "1.25 eV": 17, "1.5 eV": 25, "2 eV": 11, "3 eV": 10, "5 eV": 18}, "colour_CIELAB": {"L*": 72, "a*": -7, "b*": 7, "C*": 10}, "sunlight_absorbed_by_an_opaque_piece_percent": 53, "daylight_through_a_10_nm_film_percent": 29, "absorption_of_a_small_sphere_in_water_um2_per_um3": {"400 to 700 nm": 14, "700 to 1350 nm": 5.4}, "mean_interband_ε2_from_800_to_2500_nm": 25}, "structure": {"cell": {"a": 3.825}, "sites": [["Co", "3c", 0, 0.5, 0.5], ["Sn", "1a", 0, 0, 0], ["C", "1b", 0.5, 0.5, 0.5]], "relaxed_in": "r²SCAN", "starting_structure": "a calculated one from the Materials Project"}, "ground_state": {"method": "r²SCAN", "program": "dft", "energy_above_hull_meV_per_atom": 148, "magnetic_order": "ferromagnetic"}, "notes_on_the_results": {"notes": ["The mean ε₁ first rises through zero at 0.72 eV, but with an ε₂ of 29 that is too damped to count as a plasmon. The lowest zero that is sharp, or has little loss, is the plasmon at 16.41 eV.", "Up to 8 eV, the mean ε₂ of the transitions between bands has local peaks of 25 at 1.5 eV, 16 at 2.2 eV and 20 at 5.1 eV. It is already over 1 at 0.3 eV, the lowest energy that is looked at, so no onset is given. A clear window, in which it stays under 1 just above the plasmon, is looked for only where the plasmon lies under 5 eV.", "Between 0.5 and 5 eV, a small sphere of it in water absorbs with its most prominent peak at 3.92 eV, where its cross-section for each volume is 22 μm² per μm³ and ε is 6.1 + 9.5i. The sphere's plasmon needs ε₁ near −3.5 and a small ε₂."]}, "run_times": {"this_property": ["r²SCAN single point with independent-particle optics (5 atoms, 1,458 k-points, 35 empty bands, spin-polarised): 2.0 min on 4 vCPUs (AMD EPYC)."]}}